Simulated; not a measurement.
{"formula": "CaAgBi2", "space_group": "P4/nmm", "property": "orbital make-up of the electronic states", "method": {"name": "r²SCAN+rVV10, with Löwdin's projections of the states", "program": "our DFT code", "known_error": "In our tests on 61 crystals, our DFT code and VASP agreed within 0.05 eV on a centre and 1 point on a share nine times in ten, but another choice of orbitals often changes a share by 10 to 60% of itself, and typically moves a centre by 0.1 eV, or by 0.3 for an early metal's d and 0.7 for a metal's p."}, "notes": ["Our DFT code projects the states on free atoms' orbitals, made orthogonal by Löwdin's method, and our own script averages over energy, so counts and shares are approximate.", "A shell's centre is the mean energy of the middle 80% of its filled states, over all its element's atoms, and its marks are the means around their 10% and 90% points. Its count includes its share of the bonds, so a formally empty shell has one too.", "Energies are from the Fermi level, and states are counted down to −12 eV, or −17 for Bi 6s and Bi 6p. A shell may have gaps between its marks, so its centre is a mean and needn't be a level. Weight in a distant band can pull a mark far out, and the centre too.", "Densities of states are of both spins, and are converged to about 5%, except beside narrow peaks and in dips. Those at the Fermi level are averaged over about 0.1 eV, so beside a steep edge they take in its tail.", "The rest of the states lies in shells that aren't named, such as most elements' outer s, or in no orbital, as between the atoms. Most metals' empty p shells aren't projected on, so their neighbours' counts and shares take in part of that weight.", "The empty d shell of Ca is projected on for the shares, and not for the counts.", "The d shell of Ca is wide enough to take in part of the neighbours' states, so its weight at the Fermi level can be too high.", "These states are calculated without spin–orbit coupling, which would split Bi 6p."], "values": {"filled_shells": {"Ag 4d": {"electrons_per_atom": 9.9, "centre_eV": -4.88, "lower_mark_eV": -5.4, "upper_mark_eV": -3.9}, "Bi 6s": {"electrons_per_atom": 1.9, "centre_eV": -10.87, "lower_mark_eV": -12.0, "upper_mark_eV": -6.5}, "Bi 6p": {"electrons_per_atom": 3.8, "centre_eV": -2.4, "lower_mark_eV": -5.2, "upper_mark_eV": -0.5}}, "states_at_the_fermi_level_per_eV_per_atom": 0.44, "mean_states_per_eV_per_atom_in_ranges_from_the_fermi_level": {"−1.5 to 0 eV": 0.53, "−0.3 to 0 eV": 0.53, "0 to 0.3 eV": 0.48, "0 to 1.5 eV": 0.28}, "shares_at_the_fermi_level_percent": {"Bi 6p": 70, "Ca 3d": 17, "Ag 4d": 4, "Bi 6s": 2, "the rest": 7}, "states_at_the_fermi_level_per_eV_per_atom_of_its_element": {"Ca 3d": 0.29, "Ag 4d": 0.078, "Bi 6s": 0.021, "Bi 6p": 0.62}}, "structure": {"origin_choice": 2, "cell": {"a": 4.603, "c": 10.08}, "sites": [["Ca", "2c", 0.25, 0.25, 0.242], ["Ag", "2a", 0.75, 0.25, 0], ["Bi", "2b", 0.75, 0.25, 0.5], ["Bi", "2c", 0.25, 0.25, 0.8179]], "relaxed_in": "r²SCAN+rVV10", "starting_structure": "a calculated one from the Alexandria database"}, "ground_state": {"method": "r²SCAN+rVV10", "program": "our DFT code", "energy_above_hull_meV_per_atom": 43, "magnetic_order": "none"}, "notes_on_the_results": {"notes": ["Within 1.5 eV of the Fermi level the density of states, per eV and atom and averaged over about 0.1 eV, is highest (0.64) at −1.45 eV. Within 1.5 eV of the Fermi level it is lowest (0.12) at +1.30 eV."]}, "run_times": {"this_property": ["Our DFT code, r²SCAN+rVV10 single point with density of states, 2 runs (8 atoms, 256 k-points, 1,372-point k-mesh for the density of states): 18 to 20 s each on 16 vCPUs (AMD EPYC).", "Of these, the runs added for the analysis of the shells (methods run: r²SCAN+rVV10) used 4.8 vCPU-minutes.", "Of these, the runs added for the analysis of the Fermi level (methods run: r²SCAN+rVV10) used 5.3 vCPU-minutes.", "A calculation may also rest on runs that weren't added for it."]}}